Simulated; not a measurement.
{"formula": "SrVF4", "space_group": "C2/c", "property": "magnetocrystalline anisotropy and orbital moments", "method": {"name": "r²SCAN with spin–orbit coupling, in the projected form, by second variation", "program": "dft", "known_error": "On insulators with first-row d³ or high-spin d⁵ ions in our tests, it missed the measured anisotropy by up to 0.35 meV per magnetic atom. On eight of those in the DFT code, second variation missed by up to 0.13 meV, which was half of that crystal's measured value, and gave the wrong sign for one with a tiny anisotropy. r²SCAN has no unique form for spins that can tilt. On 60 random magnets with small cells, in the DFT code but with older PAW data and coarser k-meshes, the spin–orbit part in its multicollinear form, which we trust less, differed from the projected form's by a median of 21%, and had the other sign for 6. In the projected form, second variation came within 10% of self-consistent runs for 56 of the 58 of those that had both."}, "notes": ["Spin–orbit coupling is added to the collinear state by second variation. In r²SCAN the spin moments within atomic spheres are V ±2.23 μB. This calculation leaves out the U, so its moments and gap differ from the ground state's. Without spin–orbit coupling, and on a rough k-mesh, the gap is about 2.2 eV.", "The anisotropy is for 0 K, and includes the dipolar energy. We haven't tested the orbital moments against measurements.", "The remaining notes are on the crystal's structure and ground state.", "In our tests on five chlorides and bromides, the gap in r²SCAN with a U was up to 1.5 eV too narrow. We have tested no fluoride, whose gap may be several eV too narrow.", "r²SCAN+U can choose the wrong magnetic order, or give one to a crystal that really has none."], "structure": {"cell": {"a": 7.258, "b": 11.291, "c": 5.36, "beta": 127.47}, "sites": [["Sr", "4e", 0, 0.1393, 0.25], ["V", "4e", 0, 0.5783, 0.25], ["F", "8f", 0.1463, 0.2948, 0.6485], ["F", "8f", 0.234, 0.4651, 0.235]], "relaxed_in": "r²SCAN+U (U = 1 eV on V)", "starting_structure": "a calculated one from the Alexandria database"}, "values": {"anisotropy_constant_MJ_per_m3": 0.0053, "anisotropy_energy_meV_per_magnetic_atom": 0.0029, "easy_axis": "[101]", "hard_axis": "[−0.17 0 1]", "direction_is_clear_of_the_known_error": false, "orbital_moments_μB": {"spins along [101]": {"V": -0.028}, "spins along b": {"V": -0.029}}}, "ground_state": {"method": "r²SCAN+U", "program": "dft", "energy_above_hull_meV_per_atom": 60, "magnetic_order": "antiferromagnetic"}, "notes_on_the_results": {"notes": ["In the calculated order, spins are opposed in all of the V–V pairs at 3.21 Å. The real crystal's pattern can be another.", "The easiest direction comes out as [101]. Spins along b cost 0.0029 meV per magnetic atom more, and along [−0.17 0 1], the hardest, 0.0659. The barrier between the first two is K = 0.0053 MJ/m³. K is less than semilocal functionals usually miss by in an insulator, so which direction is easier isn't settled.", "In meV per magnetic atom, the energy along b less that along [101] is made of −0.0099 from spin–orbit coupling in second variation and +0.0127 from the dipolar fields between the atoms (without a sample's shape). Half the change in each element's spin–orbit energy is Sr +0.0007, V −0.0106, F −0.0001. That splits what two elements cause together equally between them, and would add up to the first part if second order were exact.", "Orbital moments are means over a site's atoms, projected on orthogonalised (Löwdin) atomic orbitals, in second variation, and positive where parallel to the atom's spin.", "The dipolar part is summed over the spin density of the run without spin–orbit coupling. It leaves out each atom's field on itself, taking an atom to be all the points that lie nearest to it.", "In its projected form, r²SCAN sees the spin density only along the direction that is being tested, so a tilt of the spins away from that direction has no exchange field.", "The finest k-mesh has 480 points, with a smearing of 0.05 eV. The directions are compared by their free energies at that smearing. The PAW data and the cutoff, of 627 eV, are the defaults of the DFT code."]}, "run_times": {"this_property": ["r²SCAN single point (12 atoms, 60 k-points, spin-polarised): 42 s on 4 vCPUs (Intel Xeon).", "NumPy and SciPy, dipolar sum over the spin density: 13 s on 4 vCPUs (Intel Xeon).", "r²SCAN single point with force-theorem magnetic anisotropy, continued from the converged state (12 atoms, 60 k-points, 480-point k-mesh for the non-self-consistent bands, spin-polarised): 6.3 min on 4 vCPUs (Intel Xeon).", "Together these used 29 vCPU-minutes."]}}